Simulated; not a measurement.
{"formula": "SiP", "space_group": "Cmc2_1", "property": "orbital make-up of the electronic states", "method": {"name": "r²SCAN+rVV10, with Löwdin's projections of the states", "program": "our DFT code", "known_error": "In our tests on 61 crystals, our DFT code and VASP agreed within 0.05 eV on a centre and 1 point on a share nine times in ten, but another choice of orbitals often changes a share by 10 to 60% of itself, and typically moves a centre by 0.1 eV, or by 0.3 for an early metal's d and 0.7 for a metal's p."}, "notes": ["Our DFT code projects the states on free atoms' orbitals, made orthogonal by Löwdin's method, and our own script averages over energy, so counts and shares are approximate.", "A shell's centre is the mean energy of the middle 80% of its filled states, over all its element's atoms, and its marks are the means around their 10% and 90% points. Its count includes its share of the bonds, so a formally empty shell has one too.", "Energies are from the valence-band top, and states are counted down to −17 eV. A shell may have gaps between its marks, so its centre is a mean and needn't be a level. Weight in a distant band can pull a mark far out, and the centre too.", "The shares of the highest filled and the lowest empty state are means over any states that are degenerate with them. Those within 0.3 eV can differ, since a flatter band nearby can outweigh that state.", "The rest of the states lies in shells that aren't named, such as most elements' outer s, or in no orbital, as between the atoms.", "The remaining notes are on the crystal's structure and ground state.", "The gap in r²SCAN+rVV10 is typically 20 to 30% too narrow, by our tests."], "values": {"filled_shells": {"Si 3p": {"electrons_per_atom": 2.5, "centre_eV": null, "lower_mark_eV": null, "upper_mark_eV": -1.7}, "P 3p": {"electrons_per_atom": 3.6, "centre_eV": -3.34, "lower_mark_eV": -7.6, "upper_mark_eV": -1.2}}, "shares_within_0.3_eV_of_the_valence_band_top_percent": {"P 3p": 63, "Si 3p": 21, "the rest": 16}, "shares_within_0.3_eV_of_the_conduction_band_bottom_percent": {"Si 3p": 39, "P 3p": 26, "the rest": 35}, "shares_of_the_highest_filled_state_percent": {"P 3p": 62, "Si 3p": 21, "the rest": 17}, "shares_of_the_lowest_empty_state_percent": {"Si 3p": 44, "P 3p": 26, "the rest": 30}}, "structure": {"cell": {"a": 3.518, "b": 20.508, "c": 13.827}, "sites": [["Si", "4a", 0, 0.0599, 0], ["Si", "4a", 0, 0.1707, 0.0416], ["Si", "4a", 0, 0.2021, 0.6129], ["Si", "4a", 0, 0.205, 0.4438], ["Si", "4a", 0, 0.4326, 0.9288], ["Si", "4a", 0, 0.4356, 0.0981], ["P", "4a", 0, 0.0004, 0.6401], ["P", "4a", 0, 0.1138, 0.3521], ["P", "4a", 0, 0.2311, 0.9018], ["P", "4a", 0, 0.3106, 0.6423], ["P", "4a", 0, 0.3444, 0.1897], ["P", "4a", 0, 0.4589, 0.3993]], "relaxed_in": "r²SCAN+rVV10", "starting_structure": "a measured one from the Crystallography Open Database"}, "ground_state": {"method": "r²SCAN+rVV10", "program": "our DFT code", "energy_above_hull_meV_per_atom": 0, "magnetic_order": "none"}, "notes_on_the_results": {"notes": ["Part of Si 3p lies far down, among the s bands, which pull its lower mark down to −11.6 eV, and can pull its centre too, which comes out at −4.99 eV, so neither is given as a value."]}, "run_times": {"this_property": ["Our DFT code, r²SCAN+rVV10 single point with density of states (24 atoms, 147 k-points, 1,024-point k-mesh for the density of states): 4.2 min on 16 vCPUs (AMD EPYC)."]}}